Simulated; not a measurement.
{"formula": "Ca2CuGeSi2", "space_group": "Fmmm", "property": "relaxed structure and formation energy", "method": {"name": "r²SCAN", "program": "dft", "known_error": "On alloys and other crystals with few anions or none in our tests, it missed measured formation enthalpies by 0.05 eV per atom and volumes by 1.5% on average. Its competing phases and elements may have used any of our builds. Put on one zero, their energies agreed within 0.13 meV per atom in nine of ten, but about one magnetic run in fifty ended in another state."}, "notes": ["A learned potential took the relaxation's first steps, and DFT finished it. No distortion of lower symmetry was looked for, except any that an order of spins or orbitals brings, so the crystal may be unstable against one.", "The hull is built from a list of measured and predicted phases of these elements, in the same method. Most of those were relaxed by a learned potential and then loosely by DFT, which in a few left the potential's cell as it was.", "In our tests the cohesive energies of 22 transition metals missed by 0.4 eV per atom on average, and a compound carries its elements' errors in proportion.", "The states at the Fermi level are averaged over about 0.1 eV.", "A label such as Ca1 counts that element's sites, in the structure's order.", "The formation energy is relative to fcc Ca, fcc Cu, diamond Ge and diamond Si.", "Our list of phases has no other structure of this formula, so none was compared."], "values": {"formation_energy_eV_per_atom": -0.577, "energy_above_hull_meV_per_atom": 0, "cohesive_energy_eV_per_atom": 4.12, "band_gap_eV": 0.0, "states_at_fermi_level_per_eV_per_atom": 0.13, "unenhanced_sommerfeld_coefficient_mJ_per_K2_per_mol_of_atoms": 0.31, "density_g_per_cm3": 3.66, "volume_Å3_per_atom": 20.59, "magnetic_order": "none", "dimensions_of_bonding": 3, "is_polar": false, "nearest_neighbours_Å": {"Cu–Si": 2.27, "Cu–Ge": 2.36, "Ca–Ge": 3.18}, "neighbours": {"Ca1": "4 Ge at 3.18 Å, 4 Si at 3.20 Å and 4 Cu at 3.21 Å", "Ca2": "2 Ge at 3.18 Å, 2 Cu at 3.19 Å and 8 Si at 3.19 Å", "Cu": "2 Si at 2.27 Å, 1 Ge at 2.36 Å and 6 Ca (2 at 3.19 and 4 at 3.21 Å)", "Ge": "1 Cu at 2.36 Å, 2 Si at 2.40 Å and 6 Ca at 3.18 Å", "Si": "1 Cu at 2.27 Å, 1 Si at 2.33 Å, 1 Ge at 2.40 Å and 6 Ca (4 at 3.19 and 2 at 3.20 Å)"}, "lowest_mixture_of_other_formulas": [{"formula": "Ca2CuSi3", "space_group": "Fmmm", "share_of_atoms": 0.667, "formation_energy_eV_per_atom": -0.568, "structure_is_by_analogy": true}, {"formula": "Ca2CuGe3", "space_group": "Fmmm", "share_of_atoms": 0.333, "formation_energy_eV_per_atom": -0.593, "structure_is_from": "Alexandria"}], "energy_above_that_mixture_meV_per_atom": 0}, "structure": {"cell": {"a": 8.106, "b": 8.691, "c": 14.028}, "sites": [["Ca", "8f", 0.25, 0.25, 0.25], ["Ca", "8h", 0, 0.2447, 0], ["Cu", "8i", 0, 0, 0.3368], ["Ge", "8i", 0, 0, 0.1688], ["Si", "16n", 0.2433, 0, 0.4171]], "relaxed_in": "r²SCAN", "before_relaxation": {"source": "a calculated one from the Open Quantum Materials Database", "space_group": "Fmmm", "cell": {"a": 8.169, "b": 8.659, "c": 14.141}, "sites": [["Ca", "8f", 0.25, 0.25, 0.25], ["Ca", "8h", 0, 0.2443, 0], ["Cu", "8i", 0, 0, 0.3359], ["Ge", "8i", 0, 0, 0.1676], ["Si", "16n", 0.2429, 0, 0.4174]]}}, "notes_on_the_results": {"notes": ["No moments survive from a start with parallel spins.", "Its electrons could fill whole bands, but these overlap the next by at least 1.24 eV."]}, "run_times": {"relaxation_and_ground_state": ["The learned potential PET-MAD, first guess at the structure, which DFT may not use (12 atoms): 15 s on 4 vCPUs (AMD EPYC).", "r²SCAN single point, 3 runs (12 atoms): from 11 s (36 k-points, spin-polarised) to 21 s (147 k-points, spin-polarised, light settings) on 4 vCPUs (AMD EPYC), summing to 44 s.", "r²SCAN single point (12 atoms, 360 k-points): 11 s on 16 vCPUs (AMD EPYC).", "r²SCAN relaxation (12 atoms, 189 k-points, 5 steps): 11 s on 16 vCPUs (AMD EPYC).", "r²SCAN single point with band energies (12 atoms, 192 k-points, bands at 160 k-points): 15 s on 16 vCPUs (AMD EPYC).", "Together these used 14 vCPU-minutes."]}}